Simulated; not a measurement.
{"material": "amorphous Zn₄₆In₂₆Si₁₅Mg₁₃ oxide", "nominal_atomic_percent": {"In": 11.4, "Mg": 5.7, "O": 56.14, "Si": 6.58, "Zn": 20.18}, "how_its_cells_were_made": "The learned potential PET-MAD-S 1.6 cooled 6 melts of about 102 atoms (starting temperature 3000 to 3300 K) at 65 to 72 K/ps, with its pressure corrected to DFT's, to 45% of their starting temperature, and then to 300 K in a few ps. VASP, in r²SCAN+rVV10 without spin, then relaxed each glass's atoms and volume at 0 K. Springs kept the hot anions from pairing. So fast a quench leaves more disorder than a real glass has, and the composition may really crystallise or unmix.", "cell": "Number 5 of 6. One cell's values scatter about the glass's.", "atoms_in_the_cell": {"In": 12, "Mg": 6, "O": 59, "Si": 7, "Zn": 21}, "structure": {"method": "A learned potential's quench, last relaxed in r²SCAN+rVV10 by our DFT code.", "cubic_cell_side_angstrom": 10.929, "positions_angstrom": {"In": [[10.8, 5.24, 10.49], [10.11, 2.91, 7.84], [4.22, 2.65, 3.8], [6.32, 8.02, 10.78], [4.64, 6.71, 8.23], [8.31, 10.91, 8.56], [1.68, 2.5, 9.88], [7.41, 10.66, 1.08], [4.59, 5.62, 2.01], [2.51, 1.13, 7.01], [9.89, 9.72, 2.8], [4.84, 2.69, 8.94]], "Mg": [[1.45, 9.4, 4.46], [1.32, 3.0, 1.91], [2.22, 4.61, 7.53], [6.76, 2.76, 1.07], [9.55, 4.1, 3.43], [7.65, 3.13, 6.53]], "O": [[2.76, 8.92, 2.77], [5.16, 4.31, 4.66], [3.35, 10.73, 1.17], [8.19, 3.95, 4.88], [3.05, 2.07, 2.19], [8.7, 1.47, 6.87], [8.72, 7.76, 3.07], [5.11, 6.97, 3.53], [9.49, 1.54, 9.4], [0.34, 7.85, 3.0], [0.28, 2.08, 6.09], [8.31, 0.06, 3.09], [6.09, 9.22, 4.5], [10.41, 9.76, 5.16], [1.37, 9.45, 0.35], [2.18, 7.64, 5.31], [8.35, 1.56, 0.81], [1.91, 8.85, 8.48], [6.93, 10.03, 9.99], [9.36, 3.79, 10.75], [3.18, 6.83, 0.79], [0.39, 3.22, 3.63], [9.24, 9.52, 0.82], [6.85, 10.29, 7.19], [2.61, 2.47, 5.11], [2.48, 10.46, 5.77], [6.37, 6.13, 0.87], [0.19, 1.96, 0.54], [8.98, 6.46, 10.27], [10.13, 5.68, 1.92], [5.59, 1.12, 1.39], [5.28, 3.68, 2.17], [1.18, 0.9, 8.64], [6.41, 5.82, 6.42], [6.17, 9.0, 1.71], [1.14, 4.52, 5.91], [4.51, 0.68, 7.97], [8.33, 7.53, 6.69], [6.5, 3.13, 10.07], [5.62, 1.37, 4.69], [8.01, 3.97, 2.17], [4.8, 8.4, 7.06], [3.63, 1.96, 10.59], [5.75, 3.3, 7.02], [2.92, 2.9, 8.08], [9.87, 9.48, 8.66], [0.53, 7.22, 10.02], [0.6, 4.07, 8.79], [0.16, 7.12, 7.32], [4.45, 4.91, 9.43], [6.57, 6.72, 9.12], [8.75, 4.5, 7.53], [2.79, 5.42, 3.21], [0.9, 10.63, 2.76], [10.05, 5.96, 4.49], [3.88, 5.37, 6.58], [4.54, 8.45, 9.74], [1.63, 4.26, 0.36], [2.41, 6.3, 8.57]], "Si": [[2.01, 10.02, 1.74], [10.02, 6.8, 3.09], [1.19, 7.38, 8.53], [5.32, 4.67, 6.22], [4.0, 1.29, 1.09], [9.58, 2.19, 10.92], [1.11, 3.12, 5.09]], "Zn": [[6.87, 7.81, 3.26], [5.62, 0.67, 6.42], [8.4, 5.71, 5.82], [6.31, 5.0, 10.1], [2.94, 5.38, 10.46], [9.97, 0.57, 5.73], [8.29, 5.38, 0.91], [0.66, 10.2, 9.4], [6.63, 8.45, 6.27], [0.74, 6.38, 5.56], [2.86, 8.45, 10.57], [2.0, 6.98, 2.4], [9.89, 8.65, 6.77], [3.0, 8.88, 6.68], [9.73, 8.28, 10.41], [6.77, 0.02, 4.07], [3.59, 6.35, 4.76], [8.31, 6.25, 8.38], [6.77, 4.11, 3.58], [5.29, 9.88, 8.58], [4.64, 8.91, 3.12]]}}, "density": {"method": "The volume that VASP's r²SCAN+rVV10 gave after the learned potential's quench.", "known_error": "It was 4% from the measured density (root mean square) in 45 oxide glasses and dense films.", "g_per_cm3": 5.13}, "thermal_conductivity": {"method": "Calculated by the harmonic theory of Allen and Feldman, in r²SCAN+rVV10 without spin, by our plane-wave PAW DFT code. That relaxed the cell's atoms again at its volume, to 0.003 eV/Å, and found its force constants by perturbation theory, at 500 eV and Γ. They were interpolated to 4×4×4 wavevectors, with the long-ranged forces of the Born charges. A mode's diffusivity sums its couplings to the others by the heat flux, and we gave that sum's delta function a Gaussian's standard deviation of 1 meV, which is four spacings of the lower half of the modes. The modes have Bose–Einstein statistics, and the structure is frozen at every temperature. Anharmonicity, the long free paths of sound waves, any electrons' heat and a film's interfaces are left out.", "known_error": "It usually reads low, and it failed its check on films. For about 55 bulk oxide glasses at room temperature, it gave a median 0.8 of the measured value, and 0.65 to 1.1 for eight in ten. About a quarter of those were measured as diffusivities, which we multiplied by our own heat capacities. For 19 oxide and nitride films the median was 0.8 too, but that range was 0.5 to 1.6, and it predicted the changes between one laboratory's films no better than assuming none. In–Zn and In–Ga–Zn oxides read 0.45 to 0.75, and no oxide of Hf or Zr could be checked. Other temperatures are nearly unchecked, and the cold values can be much lower still, as Si₃N₄'s was at 100 K.", "at_300_k_w_per_m_k": 0.739, "along_x_y_and_z_at_300_k_w_per_m_k": [0.787, 0.687, 0.744], "by_temperature_w_per_m_k": {"100 K": 0.419, "150 K": 0.55, "200 K": 0.639, "250 K": 0.698, "300 K": 0.739, "400 K": 0.789, "500 K": 0.817, "600 K": 0.833}}, "dielectric_response": {"method": "Perturbation theory in r²SCAN+rVV10 by our DFT code, on a shifted 2×2×2 mesh, with the ions' part from the harmonic modes at Γ. One soft mode can dominate that part in a cell.", "known_error": "These weren't themselves checked against measurements. In 356 oxide cells both constants were a median 2% above those of a method in VASP, whose static constant erred by about 25% against measured oxides. That one was 1.6 to 1.8 times too high for five of nine films with much La or Zr, and only 0.4 to 0.6 of the four highest measured constants, those of Nb₂O₅, SrTa₂O₆, LaLuO₃ and a bismuth borate.", "electronic_dielectric_constant": 3.71, "static_dielectric_constant": 11.6, "mean_born_charges_e": {"In": 3.16, "Mg": 2.07, "O": -1.96, "Si": 3.18, "Zn": 2.05}}, "run_times": ["r²SCAN+rVV10 relaxation, perturbation theory with a field and Allen–Feldman sums in our DFT code (105 atoms): 776 s on 16 vCPUs (AMD EPYC)."]}